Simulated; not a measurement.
{"material": "amorphous SiO₂/largely crystalline HfO₂ with an oxide layer of 75% In and 25% Ho", "family": "dipole layers between amorphous silica and largely crystalline hafnia", "design": {"dopant": "Ho", "codopant": "In", "share": 75}, "added_cations_1e14_per_cm2": {"Ho": 1.81, "In": 5.44}, "method": "Learned potentials made this structure. NEP89 quenched the two films, and PET-MAD relaxed them, and then, with every mass set to 25 u, melted the middle of the stack at 5000 K, held it at 3200 K for 4.5 ps, cooled it to 1400 K in 9 ps and then to 100 K, and relaxed it. r²SCAN in our DFT code at 500 eV (PAW, Γ point, dipole correction) then relaxed it for up to 12 steps, towards 0.12 eV/Å. Atoms tagged 0 stayed where the potentials put them, and those tagged 2 moved as one body. The undoped stacks' and crystalline oxides' values were calculated beforehand in our DFT code, with the same PAW files. A threshold shift is the vacuum step of a blank, which is the same stack with a layer of HfO₂, less this stack's. The learned potential is poor for open 4f shells, so it melted Y in place of Ho, and only the DFT relaxation tells the two apart. There Ho is trivalent, with its 4f electrons held in the core, so their levels are left out of the gap.", "check_against_measurements": "This method missed its check: for six elements, differences between mean shifts were 0.32 V off, where 0.25 was allowed and predicting no change gives 0.44. That supports a large change's direction, and not its size. The other quantities are unchecked. No measured shift was compared for Ho. No measured shift was compared for In.", "limits": "There is no silicon channel, gate metal or fixed charge, and the layer was put at the interface by hand. The potentials have no explicit long-range electrostatics. PET-MAD's energies favour large dipoles more than r²SCAN's do, so it probably exaggerates differences between layers. The slab's free faces can set its gap. The melt's height is fixed by an assumed volume for each oxide, which the added thickness mostly repeats.", "note": "This is one small glass. Its step scatters from glass to glass by 0.6 to 1.2 V, depending on the layer, so only the mean of many is a prediction. A state's shares are as our DFT code divides it among the atoms, and another division would give other shares.", "caution": "Some of these results are doubtful; see the notes after them.", "zero_of_the_shifts": "The blank only adds HfO₂ to HfO₂, which should shift nothing, yet its vacuum step lies 0.26 ± 0.05 V from that of the stack with no layer, for an unknown cause. So the zero of these shifts is unsure by about that much, and those from the blank were mostly more negative than the measured ones. This layer's mean shift is negative from the blank and positive from the stack with no layer, so the calculation doesn't show which way it moves a threshold.", "threshold_shift_of_all_cells_V": {"mean": -0.193, "standard_error": 0.067, "cells": 126, "mean_from_the_stack_with_no_layer": 0.059}, "r2SCAN": {"vacuum_step_hafnia_less_silica_eV": -1.165, "slab_gap_eV": 2.749, "highest_filled_state_shares": {"O": 0.95, "Si": 0.0, "Hf": 0.05, "In": 0.0, "Ho": 0.0}, "lowest_empty_state_shares": {"O": 0.57, "Si": 0.04, "Hf": 0.04, "In": 0.33, "Ho": 0.01}, "threshold_shift_V": -0.419, "largest_force_left_eV_per_angstrom": 0.12, "dopants": {"Ho": {"effective_coordination_number": 6.04, "oxygen_bond_angstrom": 2.309, "share_of_its_oxygens_on_Si": 0.69, "share_of_its_oxygens_on_Hf": 0.38}, "In": {"effective_coordination_number": 4.98, "oxygen_bond_angstrom": 2.142, "share_of_its_oxygens_on_Si": 0.5, "share_of_its_oxygens_on_Hf": 0.54}}, "Si_O_Si_bridges": 39, "oxygens_on_one_Si": 18, "O_O_bonds": 0}, "structure_from_the_learned_potentials": {"cell_angstrom": [10.5, 10.5, 29.0], "elements": "O O Si O O O O Si O O O Si O O O Si O Si Si O O O O O O O Si O Si Si O O O Si O O Si O Si O Si O O O O Si O O Si O Si O O O O Si O O Si O O Si Si O O Si Si O Si Si O O O Hf O Hf O Hf Hf Hf Hf Hf O O O O O Hf O O O O O O O Hf O Hf O Hf O Hf O O Hf O Hf O Hf O O O Hf O O O O Hf O O O O O Hf O Hf Hf O O O Hf O Hf O O O O Hf O Hf O O O O In O In O O O O O O In O In O O O Ho In Ho O In", "tags": "01110110011110011111010011011001010100000110011000001100011110110000110111122212122222121112121122212221112212111122212212121121121111112222212111111111111111111111", "positions_angstrom": [[8.967, 6.445, 8.441], [8.836, 8.931, 16.351], [1.401, 1.608, 11.214], [4.97, 6.863, 9.983], [9.405, 0.626, 8.327], [0.108, 5.843, 12.599], [9.251, 4.767, 10.533], [9.169, 3.607, 6.572], [5.308, 5.463, 5.613], [4.063, 2.902, 13.674], [1.551, 9.96, 17.558], [7.534, 7.287, 12.141], [1.557, 8.72, 12.155], [7.286, 8.563, 8.205], [1.901, 3.538, 7.854], [0.021, 1.005, 14.042], [8.815, 0.135, 11.071], [2.021, 4.235, 9.297], [9.71, 10.439, 9.767], [2.761, 9.365, 9.824], [4.008, 9.13, 7.694], [3.574, 4.749, 9.436], [6.119, 5.39, 8.046], [0.86, 5.498, 9.114], [6.973, 1.835, 10.192], [5.458, 0.794, 12.131], [3.455, 10.267, 8.689], [6.648, 2.895, 13.108], [2.687, 9.558, 11.416], [6.698, 5.622, 6.494], [3.082, 10.198, 5.532], [0.643, 0.649, 10.162], [2.336, 0.606, 7.865], [4.923, 8.06, 16.906], [7.866, 4.524, 6.147], [0.576, 1.645, 12.63], [9.377, 0.523, 6.7], [7.292, 7.122, 6.138], [1.704, 3.716, 6.251], [3.676, 7.601, 5.398], [1.979, 0.696, 6.27], [1.117, 7.424, 14.891], [5.92, 7.299, 12.432], [3.804, 6.419, 7.578], [4.608, 0.813, 9.212], [4.187, 3.915, 14.972], [4.705, 2.812, 11.108], [8.884, 2.026, 6.248], [8.414, 7.812, 9.115], [9.402, 3.874, 8.157], [4.685, 5.792, 8.769], [0.396, 0.261, 6.123], [1.677, 3.098, 10.501], [5.643, 4.569, 15.111], [2.661, 4.949, 5.688], [9.754, 5.168, 9.062], [0.123, 4.007, 5.89], [9.148, 3.57, 12.886], [5.179, 2.424, 12.628], [3.509, 6.217, 12.12], [7.778, 7.469, 10.575], [7.172, 8.71, 6.571], [9.381, 4.959, 12.118], [2.714, 0.686, 11.643], [8.358, 9.813, 6.202], [4.127, 9.036, 6.077], [3.829, 6.07, 5.995], [2.122, 2.226, 5.694], [4.567, 7.227, 11.501], [5.455, 1.505, 10.431], [5.762, 9.239, 5.905], [9.669, 8.822, 9.404], [6.466, 1.262, 17.46], [7.18, 3.2, 18.023], [0.39, 9.597, 19.919], [3.807, 9.522, 22.067], [0.306, 5.641, 23.547], [2.054, 1.685, 23.17], [1.707, 5.951, 16.326], [7.303, 4.278, 22.077], [5.305, 5.69, 19.47], [2.056, 6.938, 23.175], [9.045, 5.688, 21.596], [7.307, 8.086, 23.602], [9.043, 0.437, 21.584], [0.305, 8.084, 23.598], [3.773, 10.0, 20.019], [0.305, 4.275, 22.072], [7.073, 2.01, 19.715], [4.01, 2.756, 16.185], [5.388, 4.121, 18.119], [5.558, 8.408, 21.786], [2.758, 5.15, 17.813], [2.054, 5.687, 21.592], [1.704, 2.344, 17.98], [1.909, 0.472, 19.377], [7.302, 2.833, 23.6], [7.304, 9.524, 22.067], [9.052, 3.162, 21.784], [9.054, 5.384, 19.287], [9.054, 8.408, 21.783], [0.304, 9.523, 22.069], [7.299, 0.391, 23.542], [0.393, 4.941, 19.913], [5.656, 0.299, 19.444], [0.393, 1.665, 19.995], [9.051, 1.687, 23.17], [5.553, 3.161, 21.786], [2.114, 6.099, 19.501], [5.556, 5.69, 21.594], [3.687, 4.372, 19.971], [3.426, 7.645, 16.434], [7.674, 7.087, 16.817], [4.136, 8.816, 11.876], [3.806, 0.388, 23.54], [2.056, 3.158, 21.781], [0.305, 2.831, 23.593], [9.014, 1.213, 19.692], [5.552, 0.438, 21.582], [3.805, 8.082, 23.598], [7.227, 4.787, 19.936], [2.055, 8.408, 21.783], [8.292, 2.797, 16.216], [5.556, 6.937, 23.18], [7.374, 9.888, 19.879], [4.793, 0.795, 16.373], [5.553, 1.684, 23.17], [8.843, 7.275, 18.536], [3.838, 6.992, 19.735], [0.297, 0.39, 23.54], [3.481, 3.276, 18.174], [9.146, 3.269, 18.712], [10.445, 2.741, 17.06], [7.863, 5.171, 17.446], [5.775, 7.022, 17.896], [9.411, 0.725, 17.749], [7.302, 5.641, 23.558], [9.054, 6.938, 23.179], [3.802, 2.83, 23.6], [3.805, 4.274, 22.074], [2.052, 0.435, 21.587], [2.933, 4.949, 15.031], [3.805, 5.64, 23.549], [3.838, 10.123, 14.97], [8.146, 1.81, 12.011], [8.888, 0.875, 13.965], [9.602, 8.228, 14.466], [4.072, 1.393, 18.455], [8.574, 6.448, 15.175], [6.036, 8.056, 15.672], [0.287, 4.615, 16.545], [8.01, 8.479, 13.128], [8.02, 5.804, 12.586], [1.794, 6.825, 12.927], [0.424, 1.902, 15.318], [2.106, 9.266, 15.698], [4.996, 9.57, 17.565], [6.277, 0.456, 15.036], [0.486, 9.956, 14.435], [5.635, 9.395, 13.731], [10.249, 8.853, 18.101], [7.724, 4.322, 14.638], [1.072, 7.082, 18.018], [8.123, 0.606, 16.028]]}, "structure_after_r2SCAN": {"cell_angstrom": [10.5, 10.5, 29.0], "elements": "O O Si O O O O Si O O O Si O O O Si O Si Si O O O O O O O Si O Si Si O O O Si O O Si O Si O Si O O O O Si O O Si O Si O O O O Si O O Si O O Si Si O O Si Si O Si Si O O O Hf O Hf O Hf Hf Hf Hf Hf O O O O O Hf O O O O O O O Hf O Hf O Hf O Hf O O Hf O Hf O Hf O O O Hf O O O O Hf O O O O O Hf O Hf Hf O O O Hf O Hf O O O O Hf O Hf O O O O In O In O O O O O O In O In O O O Ho In Ho O In", "tags": "01110110011110011111010011011001010100000110011000001100011110110000110111122212122222121112121122212221112212111122212212121121121111112222212111111111111111111111", "positions_angstrom": [[8.967, 6.445, 8.441], [8.6, 9.207, 16.111], [1.346, 1.66, 11.166], [4.954, 6.922, 9.926], [9.405, 0.626, 8.327], [-0.044, 6.06, 12.536], [9.227, 4.772, 10.525], [9.169, 3.607, 6.572], [5.308, 5.463, 5.613], [3.884, 3.161, 13.412], [1.303, 10.24, 17.306], [7.396, 7.384, 12.073], [1.519, 8.739, 12.165], [7.286, 8.563, 8.205], [1.901, 3.538, 7.854], [-0.16, 1.219, 13.907], [8.754, 0.277, 11.04], [2.021, 4.258, 9.282], [9.671, 10.466, 9.778], [2.708, 9.398, 9.81], [4.008, 9.13, 7.694], [3.564, 4.773, 9.42], [6.119, 5.39, 8.046], [0.86, 5.498, 9.114], [6.956, 1.962, 10.073], [5.392, 0.984, 12.019], [3.455, 10.267, 8.689], [6.514, 3.139, 12.961], [2.598, 9.609, 11.4], [6.698, 5.622, 6.494], [3.082, 10.198, 5.532], [0.621, 0.641, 10.153], [2.336, 0.606, 7.865], [4.688, 8.357, 16.659], [7.866, 4.524, 6.147], [0.45, 1.832, 12.515], [9.377, 0.523, 6.7], [7.292, 7.122, 6.138], [1.704, 3.716, 6.251], [3.676, 7.601, 5.398], [1.979, 0.696, 6.27], [0.871, 7.665, 14.745], [5.801, 7.364, 12.389], [3.804, 6.419, 7.578], [4.608, 0.813, 9.212], [3.919, 4.232, 14.675], [4.674, 2.946, 10.91], [8.884, 2.026, 6.248], [8.414, 7.812, 9.115], [9.402, 3.874, 8.157], [4.685, 5.792, 8.769], [0.396, 0.261, 6.123], [1.659, 3.126, 10.459], [5.363, 4.902, 14.838], [2.661, 4.949, 5.688], [9.754, 5.168, 9.062], [0.123, 4.007, 5.89], [9.038, 3.73, 12.914], [5.07, 2.641, 12.463], [3.403, 6.281, 11.954], [7.691, 7.484, 10.517], [7.172, 8.71, 6.571], [9.29, 5.084, 12.098], [2.629, 0.734, 11.658], [8.358, 9.813, 6.202], [4.127, 9.036, 6.077], [3.829, 6.07, 5.995], [2.122, 2.226, 5.694], [4.485, 7.301, 11.423], [5.448, 1.606, 10.345], [5.762, 9.239, 5.905], [9.639, 8.838, 9.462], [6.173, 1.572, 17.196], [6.884, 3.493, 17.78], [0.071, 9.936, 19.642], [3.497, 9.84, 21.793], [-0.004, 5.959, 23.272], [1.744, 2.003, 22.896], [1.369, 6.19, 16.109], [6.992, 4.596, 21.803], [5.022, 6.005, 19.205], [1.745, 7.256, 22.901], [8.735, 6.006, 21.321], [6.997, 8.404, 23.327], [8.733, 0.755, 21.309], [-0.005, 8.401, 23.323], [3.468, 10.324, 19.739], [-0.005, 4.593, 21.798], [6.775, 2.301, 19.458], [3.708, 3.1, 15.901], [5.11, 4.431, 17.858], [5.248, 8.725, 21.512], [2.501, 5.438, 17.526], [1.744, 6.005, 21.317], [1.449, 2.641, 17.757], [1.641, 0.784, 19.099], [6.992, 3.151, 23.325], [6.994, 9.842, 21.793], [8.741, 3.479, 21.509], [8.762, 5.677, 19.025], [8.744, 8.726, 21.509], [-0.006, 9.841, 21.794], [6.989, 0.709, 23.267], [0.099, 5.246, 19.64], [5.373, 0.603, 19.167], [0.107, 1.998, 19.716], [8.74, 2.005, 22.895], [5.243, 3.479, 21.511], [1.843, 6.379, 19.24], [5.246, 6.008, 21.319], [3.384, 4.687, 19.694], [3.214, 7.901, 16.179], [7.432, 7.383, 16.569], [4.077, 8.9, 11.817], [3.496, 0.706, 23.266], [1.746, 3.476, 21.506], [-0.005, 3.149, 23.318], [8.743, 1.528, 19.446], [5.242, 0.756, 21.307], [3.495, 8.4, 23.323], [6.927, 5.086, 19.664], [1.745, 8.726, 21.509], [8.026, 3.065, 15.995], [5.246, 7.255, 22.905], [7.055, 10.161, 19.604], [4.511, 1.101, 16.088], [5.243, 2.002, 22.896], [8.584, 7.558, 18.283], [3.544, 7.295, 19.457], [-0.013, 0.708, 23.266], [3.224, 3.575, 17.904], [8.847, 3.56, 18.48], [10.172, 2.979, 16.875], [7.58, 5.452, 17.171], [5.531, 7.333, 17.661], [9.144, 1.014, 17.507], [6.992, 5.959, 23.283], [8.744, 7.256, 22.905], [3.492, 3.148, 23.325], [3.495, 4.592, 21.8], [1.742, 0.753, 21.313], [2.625, 5.263, 14.654], [3.495, 5.958, 23.275], [3.643, 10.37, 14.712], [8.068, 2.016, 11.9], [8.712, 1.07, 13.805], [9.441, 8.481, 14.246], [3.792, 1.685, 18.147], [8.354, 6.722, 14.966], [5.814, 8.349, 15.437], [-0.022, 4.857, 16.321], [7.826, 8.666, 12.959], [7.895, 5.903, 12.504], [1.757, 6.809, 12.941], [0.22, 2.131, 15.169], [1.926, 9.496, 15.471], [4.737, 9.877, 17.29], [6.032, 0.749, 14.799], [0.309, 10.182, 14.26], [5.506, 9.603, 13.55], [9.989, 9.15, 17.829], [7.476, 4.605, 14.487], [0.794, 7.356, 17.749], [7.854, 0.883, 15.807]]}, "notes_on_the_results": {"known_limit": "Where our DFT code holds a lanthanide's 4f shell in the core, it uses pslibrary's PAW files with an added f projector. That projector was set by agreement with VASP, so a repeat in VASP isn't wholly independent. "}, "run_times": ["melt and quench of 2 cells with the learned potential PET-MAD, 64 runs (164 atoms): 1,989 to 6,169 s each on 4 vCPUs (AMD EPYC, Intel Xeon).", "r²SCAN relaxation in our DFT code, 128 runs (164 atoms): 141 to 1,187 s each on 16 vCPUs (AMD EPYC, Intel Xeon).", "HSE06 single point in our DFT code, 4 runs (164 atoms): 423 to 1,317 s each on 16 vCPUs (AMD EPYC, Intel Xeon)."]}